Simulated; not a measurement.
{"formula": "Sr6SnGe2", "space_group": "Immm", "property": "relaxed structure and formation energy", "method": {"name": "r²SCAN", "program": "dft", "known_error": "On alloys and other crystals with few anions or none in our tests, it missed measured formation enthalpies by 0.05 eV per atom and volumes by 1.5% on average. Its competing phases and elements may have used any of our builds. Put on one zero, their energies agreed within 0.13 meV per atom in nine of ten, but about one magnetic run in fifty ended in another state."}, "notes": ["A learned potential took the relaxation's first steps, and DFT finished it. No distortion of lower symmetry was looked for, except any that an order of spins or orbitals brings, so the crystal may be unstable against one.", "The values with spin–orbit coupling rest on a further run, with no atom moved and the spins started along c. All the others leave it out.", "The hull is built from a list of measured and predicted phases of these elements, in the same method. Most of those were relaxed by a learned potential and then loosely by DFT, which in a few left the potential's cell as it was.", "The states at the Fermi level are averaged over about 0.1 eV.", "A label such as Sr1 counts that element's sites, in the structure's order.", "The formation energy is relative to fcc Sr (ferromagnetic in r²SCAN, unlike the real metal; the moments lower that metal by about 8 meV per Sr atom), grey Sn and diamond Ge.", "Our list of phases has no other structure of this formula, so none was compared.", "r²SCAN puts grey tin, the reference for Sn, about 0.1 eV per atom too far below white tin, the metal (against the real difference in Mehl et al., arXiv:2010.07168). So a metal's formation energy can be about 0.1 eV too high for each Sn atom, as our fit to measured intermetallics also finds, with a wide scatter. That changes its energy above the hull only where elemental Sn is a competing phase."], "caution": "Some of these results are doubtful; see the notes after them.", "values": {"formation_energy_eV_per_atom": -0.599, "energy_above_hull_meV_per_atom": 85, "cohesive_energy_eV_per_atom": 3.02, "band_gap_eV": 0.0, "states_at_fermi_level_per_eV_per_atom": 0.18, "unenhanced_sommerfeld_coefficient_mJ_per_K2_per_mol_of_atoms": 0.43, "density_g_per_cm3": 4.03, "volume_Å3_per_atom": 36.19, "magnetic_order": "ferromagnetic", "kind_of_order_is_decided_in_this_method": false, "net_moment_μB_per_formula_unit": 1.87, "formation_energy_with_spin_orbit_eV_per_atom": -0.599, "band_gap_with_spin_orbit_eV": 0.0, "states_at_fermi_level_with_spin_orbit_per_eV_per_atom": 0.18, "dimensions_of_bonding": 3, "is_polar": false, "nearest_neighbours_Å": {"Ge–Ge": 2.64, "Sr–Ge": 3.15, "Sr–Sn": 3.5}, "neighbours": {"Sr1": "2 Ge at 3.15 and 3.70 Å, 2 Sn at 3.50 and 3.65 Å and 8 Sr at 3.93 to 4.07 Å", "Sr2": "3 Ge (1 at 3.17 and 2 at 3.26 Å), 8 Sr at 3.80 to 4.11 Å and 1 Sn at 3.81 Å", "Sr3": "3 Ge (2 at 3.27 and 1 at 3.37 Å), 2 Sn at 3.51 and 4.18 Å and 7 Sr at 3.86 to 4.11 Å", "Sn1": "8 Sr (4 at 3.50 and 4 at 3.51 Å)", "Sn2": "12 Sr (4 at 3.65, 4 at 3.81 and 4 at 4.18 Å) [icosahedron]", "Ge1": "8 Sr (2 at 3.15, 4 at 3.26 and 2 at 3.37 Å)", "Ge2": "1 Ge at 2.64 Å and 8 Sr (2 at 3.17, 4 at 3.27 and 2 at 3.70 Å)"}, "shortest_distances_of_other_pairs_Å": {"Sn–Ge": 3.6}, "lowest_mixture_of_other_formulas": [{"formula": "Sr2Ge", "space_group": "Pnma", "share_of_atoms": 0.667, "formation_energy_eV_per_atom": -0.649, "structure_is_from": "the Materials Project"}, {"formula": "Sr2Sn", "space_group": "Pnma", "share_of_atoms": 0.333, "formation_energy_eV_per_atom": -0.753, "structure_is_from": "the Materials Project"}], "energy_above_that_mixture_meV_per_atom": 85}, "structure": {"cell": {"a": 10.429, "b": 10.862, "c": 11.502}, "sites": [["Sr", "8l", 0, 0.195, 0.242], ["Sr", "8m", 0.3165, 0, 0.335], ["Sr", "8n", 0.2807, 0.1778, 0], ["Sn", "2a", 0, 0, 0], ["Sn", "2c", 0.5, 0.5, 0], ["Ge", "4g", 0, 0.3315, 0], ["Ge", "4j", 0.5, 0, 0.1148]], "relaxed_in": "r²SCAN", "before_relaxation": {"source": "a calculated one from the Alexandria database", "space_group": "Immm", "cell": {"a": 10.514, "b": 10.801, "c": 11.573}, "sites": [["Sr", "8l", 0, 0.1964, 0.243], ["Sr", "8m", 0.3134, 0, 0.3322], ["Sr", "8n", 0.2807, 0.1796, 0], ["Sn", "2a", 0, 0, 0], ["Sn", "2c", 0.5, 0.5, 0], ["Ge", "4g", 0, 0.3366, 0], ["Ge", "4j", 0.5, 0, 0.115]]}}, "notes_on_the_results": {"notes": ["The magnetic order is undecided, since a rougher run with opposed spins, which are slight within the atomic spheres, ended near or below parallel spins and wasn't followed up. DFT often gives a metal weak moments that the real one lacks, so this one's may not be real.", "Its electrons could fill whole bands, but these overlap the next by at least 0.86 eV."]}, "run_times": {"relaxation_and_ground_state": ["The learned potential PET-MAD, first guess at the structure, which DFT may not use (18 atoms): 11 s on 4 vCPUs (AMD EPYC).", "r²SCAN single point, 2 runs (18 atoms): 37 s (72 k-points, light settings) and 56 s (16 k-points, spin-polarised) on 4 vCPUs (Intel Xeon).", "r²SCAN single point, 7 runs (18 atoms, 72 k-points, spin-polarised, light settings): 16 to 62 s each on 16 vCPUs (Intel Xeon), summing to 3.5 min.", "r²SCAN relaxation, 4 runs (18 atoms): from 38 s (192 k-points, 4 steps) to 1.8 min (72 k-points, spin-polarised, 6 steps) on 16 vCPUs, summing to 4.3 min.", "r²SCAN single point with band energies (18 atoms, 192 k-points, bands at 92 k-points, spin-polarised): 2.1 min on 16 vCPUs (Intel Xeon).", "r²SCAN single point with density of states (18 atoms, 3×3×3 k-mesh, 6×6×6 k-mesh for the density of states, spin-polarised): 46 s on 16 vCPUs (Intel Xeon).", "r²SCAN+SOC single point with density of states (18 atoms, 3×3×3 k-mesh, 6×6×6 k-mesh for the density of states): 1.8 min on 16 vCPUs (Intel Xeon).", "Together these used 3.4 vCPU-hours."]}}